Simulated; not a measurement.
{"formula": "MgZn2N2", "space_group": "P-3m1", "property": "point defect", "of": {"defect": "Al on Mg's site"}, "method": {"name": "HSE06 supercell at one k-point, with the atoms held where r²SCAN left them after a search in PBEsol, and corrected for its size", "program": "VASP 6.6.1, with our DFT code for the band gap and the permittivities, and pydefect 0.10.1 for the correction"}, "notes": ["Charges from +1 to −1 were calculated, in a supercell of 90 atoms whose images lie 9.9 Å apart. There, at one mean-value k-point, away from Γ, VASP relaxed eight defect structures with PBEsol, and then, with r²SCAN, the best at each charge that the defect held. A relaxation stops, often at its first step in the second functional, once it is predicted to gain under 4 meV more in the first or 8 meV in the second, and that gain is counted. One that runs out of steps may have up to 50 meV left. The size correction (after Kumagai and Oba) uses a static permittivity of 18 to 59 by axis.", "Only the nearest neighbours are listed, so longer bonds may be left out.", "A shallow level's depth isn't the hybrid's own, since the model takes its mass and permittivity from the study in r²SCAN."], "caution": "Some of these results are doubtful; see the notes after them.", "structure": {"cell": {"a": 3.309, "c": 5.73}, "sites": [["Mg", "1a", 0, 0, 0], ["Zn", "2d", "1/3", "2/3", 0.3476], ["N", "2d", "1/3", "2/3", 0.7665]], "relaxed_in": "r²SCAN", "starting_structure": "a calculated one from the Alexandria database"}, "values": {"host_band_gap_eV": 1.45, "stable_charges": [1, 0], "transition_levels": [{"charges": "+1/0", "above_valence_band_eV": 1.45, "below_conduction_band_eV": 0.0, "kind": "shallow donor"}]}, "ground_state": {"method": "r²SCAN", "program": "our DFT code", "energy_above_hull_meV_per_atom": 30, "magnetic_order": "none"}, "notes_on_the_results": {"notes": ["VASP then ran HSE06 on two of the defect's structures and on the perfect cell, with the atoms held. Those are the states that were stable in r²SCAN or might become so, and the hybrid hasn't tested any other charge. The valence-band top is the perfect cell's highest level, moved by r²SCAN's step from its k-point to the true top, and the gap of 1.5 eV is HSE06's by our DFT code.", "As the Fermi level rises through the gap, the defect's charge goes from +1 to 0. (+1/0) is shallow: no deeper state of its electron was found, and a hydrogen-like model with a calculated band mass of 0.13 free-electron masses binds it by under 0.01 eV. No negative state was found to be stable in the gap.", "Counting from the valence-band top, the study from r²SCAN's energies, in the same gap, has (+1/0) shallow, under 0.01 eV from the conduction-band bottom by a hydrogen-like model.", "At a charge of +1, it has 6 N at 2.17 to 2.22 Å and 6 Zn at 2.80 Å, where Mg had 6 N at 2.33 Å and 6 Zn at 2.76 Å.", "In HSE06 some of the charge is in a band at a charge of 0, so that state is left out.", "At a charge of −1 the extra electrons spread widely from each of the search's usual starting structures that settled in PBEsol, whose conduction band lies too low. So three distorted starting structures were relaxed again at a k-point where that band lies 1.02 eV higher. None gave a settled structure with those electrons localised in the gap. A DX centre isn't ruled out.", "These further numbers aren't settled. A state at a charge of 0 isn't counted, since some of the charge is in a band. If it is counted, then by HSE06's own states, at +1 and 0, (+1/0) lies 0.82 eV inside the conduction band. The energy of so spread an electron depends on the cell. At its one k-point, the perfect crystal's lowest empty level lies 1.08 eV above the conduction-band bottom, and the electron gains up to 0.13 eV by exchange with itself.", "The remaining notes are on the crystal's structure and ground state.", "At its size, the gap in r²SCAN is typically 20 to 40% too narrow, by our tests, and can be under half the real one."], "on_the_method": {"known_error": "Twenty donors' levels were 0.13 eV from measured ones on average, but the eight deeper than 0.1 eV were 0.3 off and the worst 1.2."}}, "run_times": {"this_property": ["Our DFT code, r²SCAN single point (5 atoms, 196 k-points): 4 s on 4 vCPUs (AMD EPYC).", "Our DFT code, HSE06 single point (5 atoms, 320 k-points): 12 s on 16 vCPUs (AMD EPYC).", "Our DFT code, r²SCAN single point with band energies (5 atoms, 375 k-points, bands at 4 k-points): 5 s on 4 vCPUs (AMD EPYC).", "Our DFT code, r²SCAN DFPT Γ-point phonons, permittivity and Born charges with their ground state (5 atoms, 847 k-points, further k-points of its own for the field's response): 34 s on 4 vCPUs (Intel Xeon 6975P-C).", "pydefect, finite-size charge corrections, 8 runs: 2 to 3 s each on 4 vCPUs, summing to 17 s.", "Its runs, timed or not, include those on the perfect crystal, and the semilocal search for the defect's structures."]}}